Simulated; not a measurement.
{"title": "On fluorinated β-Ga₂O₃(010), with 11.6 F per nm², PCl₃ hands one Cl to one Ga atom, and leaves with one of the surface's halogen atoms", "sort": "barrier of a ligand exchange", "process": "A model of a step in thermal atomic layer etching. Materials and reagents are varied systematically, so this pair needn't be a known or workable etch.", "equation": "F* + PCl₃ → Cl* + PFCl₂", "notation": "A star marks what is bound to the surface. Each gas is the one written molecule, though some would condense or form dimers, as those of Al and Ga do strongly.", "surface": "fluorinated β-Ga₂O₃(010), with 11.6 F per nm². The reacting atom is one of the top Ga atoms, chosen for its bonds to F. It starts with 3 F and 2 O as neighbours, of which no F is terminal. Only paths that hand the ligand to that atom were searched.", "series": [{"series": "On fluorides and fluorinated surfaces, PCl₃ hands one Cl to a metal atom, and leaves with one of the surface's halogen atoms", "what_changes": "the surface", "here": "fluorinated β-Ga₂O₃(010), with 11.6 F per nm²"}, {"series": "On fluorinated β-Ga₂O₃(010), with 11.6 F per nm², a reagent hands one Cl to one Ga atom, and leaves with one of the surface's halogen atoms", "what_changes": "the reagent", "here": "PCl₃"}, {"series": "On fluorinated β-Ga₂O₃(010), with 11.6 F per nm², MCl₃ hands one Cl to one Ga atom, and leaves with one of the surface's halogen atoms", "what_changes": "the central atom M", "here": "P"}], "method": {"slab": "The slab was cut from the bulk crystal, with 6 planes, of which the lowest 2 are held. Some of the top layer's O were each exchanged for two F, at places that were sought with the learned potential PET-MAD and ranked in r²SCAN+rVV10. Its back has the same ending, which is held too. For this record DFT relaxed all but the 48 held atoms of the slab's 136 (Ga₄₈O₅₆F₃₂), in a periodic cell of 11.59 by 12.21 Å at 104° (1.37 nm²) that is 27.5 Å high.", "dft": "Plane-wave PAW DFT, with a cutoff of 570 eV (around which the plane waves fade out), the Γ point alone, Gaussian smearing of 0.02 eV and a dipole correction. Each gas is one molecule in a box, at the same cutoff. Structures were converged on r²SCAN+rVV10's own forces, to 0.03 eV/Å unless a doubt says otherwise, by our optimiser, in which a learned potential only chooses the next point. Each energy is then a single point with a search for lower electronic states, magnetic ones included. The values in HSE06-D3(BJ), rev-vdW-DF2, RPBE and ωB97M-V are such single points on r²SCAN+rVV10's structures, and not those methods' own minima or saddles. RPBE has no dispersion term, so can put a state that dispersion binds, as it does a large adsorbed molecule, far too high.", "search": "Paths were searched with the potential PET-MAD (PET-MAD-S 1.6, learned from r²SCAN without spin), with D3(BJ) added. From 48 choices of reacting atoms it relaxed 211 poses with the bonds half made, tried to climb from 37 of them to saddles, and drove the bonds from 20 other starts, and found 22 paths, repeats included. The choices were of these sorts: P goes to a terminal F that isn't bonded to that Ga atom; P goes to a bridging F of the same Ga atom; P goes to a bridging F that isn't bonded to that Ga atom. 3 of the lowest paths were then tried in DFT. The record gives one that runs downhill from the gas if there is one, and otherwise the lowest, preferring those without side reactions. Each saddle has a negative curvature in DFT, and was followed down on both sides. A lower path, or another reaction altogether, may exist. Any barrier between the gas and the path's start wasn't searched for in DFT. Where a path's products lie above its saddle, it was ranked mostly by their energy in the potential. The potential also searched for deeper bound states, from about 30 starts in which the ligand had already passed.", "zero_point_terms": "They are harmonic, from the vibrations of 13 atoms at and around the reacting bonds, with all the others held.", "warnings": "The optimiser's points go through the program's interface for dynamics, which can warn of a trajectory's energy whenever the search jumps to an unrelated structure. A real change of electronic state at a given structure shows against its single point, and is then listed as a doubt."}, "known_errors": ["This sort missed our check against the temperatures at which chlorosilanes begin to exchange Cl for F on fluoride powders, which tests only an order. Over 14 cases, the path's highest point over the free reagent in r²SCAN+rVV10 put 16 of 22 like pairs (73%) in the measured order, where the mark was 75% and chance gives 50%. No other reagent or sort of surface was tested. Si(CH₃)₄, which doesn't react, lay above SiCl₄ on 5 of the 5 fluorides that have both values, where the mark was 5 of 6. No single step's measured barrier was found.", "A search with twice the effort and another seed led DFT to a highest saddle or a product over 0.1 eV lower in 8 of 28 repeated cases (by up to 1.19 eV), and to another sort of outcome in 3. On bare oxides alone, it found a lower one in 4 of 7. A finer k-mesh changed 14 cases' energies by 0.003 eV on average (0.4% of their mean size), and by at most 0.01.", "Molecules and crystals passed our check of the changes between like cases, against measured or tabulated enthalpies, which include the vibrations that these energies lack. r²SCAN+rVV10's mean errors, with their shares of the enthalpies' mean size, were 0.17 eV (5%) for 19 sublimations of halides, 0.10 eV (9%) for 13 gaseous dimers and adducts, 0.31 eV (33%) for 9 gas reactions that each exchange two to four F for Cl (half of it from InF₃ alone) and 0.33 eV (35%) for 4 reactions that form gaseous acetylacetonates. In the first two groups its values mostly lie above the enthalpies. On r²SCAN+rVV10's structures the four shares were 4, 8, 50 and 52% in HSE06-D3(BJ); 11, 10, 39 and 46% in rev-vdW-DF2; 43, 42, 41 and 53% in RPBE; 4, 5, 35 and 24% in ωB97M-V.", "Energies are electronic ones, extrapolated to no smearing, with no zero-point, thermal or entropy terms and no spin–orbit coupling. They hold for this slab and coverage, and the slab's size wasn't varied for this case."], "doubts": ["Some of these results are doubtful; see the notes after them."], "reacting_bonds": {"site_and_mechanism": "P goes to a bridging F that isn't bonded to that Ga atom", "bonds_to_form": ["Cl139–Ga125", "P137–F130"], "bonds_to_break": ["P137–Cl139"]}, "outcome": "One saddle was found on the path. This path's largest rise is from the path's end to the products apart. Off this path, a larger rise is the leaving molecule's desorption (with any later settling of the surface), after the exchange, from the most strongly bound state that a separate search found.", "values": [{"quantity": "barrier", "definition": "The energy of the saddle less that of the adsorbed complex. The path itself starts 0.23 eV above the latter, and no barrier between those two was calculated.", "eV": {"r²SCAN+rVV10": 0.57, "HSE06-D3(BJ)": 0.62, "rev-vdW-DF2": 0.52, "RPBE": 0.79, "ωB97M-V": 0.71}, "agreement": "The slab's 4 methods with dispersion span 0.19 eV, or 33% of r²SCAN+rVV10's value.", "zero_point_term_to_add_eV": {"r²SCAN+rVV10": 0.0}}, {"quantity": "saddle's energy from the gas", "definition": "The energy of the saddle less that of the reactants apart. It's negative where the saddle lies below the gas's level.", "eV": {"r²SCAN+rVV10": -0.29, "HSE06-D3(BJ)": -0.2, "rev-vdW-DF2": -0.16, "RPBE": 1.06, "ωB97M-V": -0.11}, "agreement": "The slab's 4 methods with dispersion agree on the sign, and span 0.18 eV, or 62% of r²SCAN+rVV10's value. RPBE, without dispersion, has the opposite sign to r²SCAN+rVV10.", "zero_point_term_to_add_eV": {"r²SCAN+rVV10": 0.02}}, {"quantity": "reverse barrier", "definition": "The energy of the saddle less that of the path's end.", "eV": {"r²SCAN+rVV10": 0.87, "HSE06-D3(BJ)": 0.94, "rev-vdW-DF2": 0.76, "RPBE": 0.97, "ωB97M-V": 1.09}, "agreement": "The slab's 4 methods with dispersion span 0.33 eV, or 38% of r²SCAN+rVV10's value.", "zero_point_term_to_add_eV": {"r²SCAN+rVV10": -0.01}}, {"quantity": "largest rise", "definition": "Each method's own largest rise from one state to a later one, between the reactants and the products, among the path's states that it calculated. In r²SCAN+rVV10 it's from the path's end to the products apart.", "eV": {"r²SCAN+rVV10": 0.63, "HSE06-D3(BJ)": 0.62, "rev-vdW-DF2": 0.52, "RPBE": 1.06, "ωB97M-V": 0.71}, "agreement": "The slab's 4 methods with dispersion span 0.19 eV, or 30% of r²SCAN+rVV10's value.", "zero_point_term_to_add_eV": {"r²SCAN+rVV10": -0.02}}, {"quantity": "adsorption energy", "definition": "The energy of the adsorbed complex less that of the reactants apart. It's negative where the gas binds, before it reacts. Only places near the reacting sites were searched.", "eV": {"r²SCAN+rVV10": -0.86, "HSE06-D3(BJ)": -0.82, "rev-vdW-DF2": -0.68, "RPBE": 0.27, "ωB97M-V": -0.82}, "agreement": "The slab's 4 methods with dispersion agree on the sign, and span 0.18 eV, or 21% of r²SCAN+rVV10's value. RPBE, without dispersion, has the opposite sign to r²SCAN+rVV10.", "zero_point_term_to_add_eV": {"r²SCAN+rVV10": 0.02}}, {"quantity": "reaction energy", "definition": "The energy of the products apart less that of the reactants apart. It's negative where the step releases energy. The surface after was relaxed from this path's end, and may not be in its lowest form.", "eV": {"r²SCAN+rVV10": -0.54, "HSE06-D3(BJ)": -0.61, "rev-vdW-DF2": -0.51, "RPBE": -0.37, "ωB97M-V": -0.59}, "agreement": "The slab's 4 methods with dispersion agree on the sign, and span 0.10 eV, or 19% of r²SCAN+rVV10's value. RPBE, without dispersion, has the same sign as r²SCAN+rVV10.", "zero_point_term_to_add_eV": {"r²SCAN+rVV10": 0.01}}, {"quantity": "reaction energy before anything leaves", "definition": "The energy of the path's end less that of the reactants apart.", "eV": {"r²SCAN+rVV10": -1.16, "HSE06-D3(BJ)": -1.15, "rev-vdW-DF2": -0.92, "RPBE": 0.09, "ωB97M-V": -1.2}, "agreement": "The slab's 4 methods with dispersion agree on the sign, and span 0.28 eV, or 24% of r²SCAN+rVV10's value. RPBE, without dispersion, has the opposite sign to r²SCAN+rVV10.", "zero_point_term_to_add_eV": {"r²SCAN+rVV10": 0.03}}, {"quantity": "desorption energy of what leaves", "definition": "The energy of the products apart less that of the path's end. It includes the surface's relaxation afterwards, and no barrier to it was searched for.", "eV": {"r²SCAN+rVV10": 0.63, "HSE06-D3(BJ)": 0.53, "rev-vdW-DF2": 0.41, "RPBE": -0.46, "ωB97M-V": 0.61}, "agreement": "The slab's 4 methods with dispersion agree on the sign, and span 0.22 eV, or 35% of r²SCAN+rVV10's value. RPBE, without dispersion, has the opposite sign to r²SCAN+rVV10.", "zero_point_term_to_add_eV": {"r²SCAN+rVV10": -0.02}}, {"quantity": "reaction energy once the surface has settled", "definition": "The same equation's energy, with the surface after in the lowest form that a separate search found for the ligand on that atom. It was relaxed by DFT, at a cutoff of 570 eV throughout, and no path to it was calculated. This record's doubts don't cover that form.", "eV": {"r²SCAN+rVV10": -0.69, "rev-vdW-DF2": -0.63, "RPBE": -0.45, "HSE06-D3(BJ)": -0.76}}, {"quantity": "energy of the deepest bound state that a separate search found", "definition": "From the reactants apart. The potential proposed it, and DFT relaxed it. The way into it wasn't calculated. In it the exchange is done, and the molecule that is to leave is still adsorbed. It has the bonds Ga119–Cl138 2.75, Ga125–Cl139 2.36, Ga126–Cl139 2.36, F129–P137 1.58, P137–Cl138 2.12 and P137–Cl140 2.10 Å.", "eV": {"r²SCAN+rVV10": -1.42, "HSE06-D3(BJ)": -1.36, "rev-vdW-DF2": -1.16, "RPBE": 0.11, "ωB97M-V": -1.46}, "agreement": "The slab's 4 methods with dispersion agree on the sign, and span 0.30 eV, or 21% of r²SCAN+rVV10's value. RPBE, without dispersion, has the opposite sign to r²SCAN+rVV10."}, {"quantity": "rise from that state", "definition": "The energy of the leaving gas and the surface that this state leaves (which is lower than the surface after the step), less that state's. It is the leaving molecule's desorption (with any later settling of the surface), after the exchange, from the most strongly bound state that a separate search found. It matters only if the molecule reaches that state. The other values count from the path's own states.", "eV": {"HSE06-D3(BJ)": 0.61, "rev-vdW-DF2": 0.53, "RPBE": -0.57}}], "rate_constants": {"about": "log₁₀ of rates in s⁻¹ over one saddle at one site, by harmonic transition-state theory. Each takes its method's energies, and r²SCAN+rVV10's quantum vibrations of the atoms that the zero-point terms cover, with those under 50 cm⁻¹ raised to that. The spread is that of the methods with dispersion. It isn't the whole error, since tunnelling, other paths, anharmonic motion and the other atoms' entropy are left out. None is given where a barrier is too low for the theory, or from a molecule that the method binds by under 3kT. They haven't been checked against measurements, and aren't rates of growth or etching.", "tables": [{"of": "From the gas over the saddle. It's for a free site and an ideal gas at 1 Torr, and holds while adsorbed molecules mostly desorb again. None is given where they would mostly fill the site.", "rates": [{"celsius": 150, "log10_per_second": {"r²SCAN+rVV10": 3.4, "HSE06-D3(BJ)": 2.4, "rev-vdW-DF2": 1.8, "RPBE": -12.7, "ωB97M-V": 1.3}, "spread_in_decades": 2.1}, {"celsius": 250, "log10_per_second": {"r²SCAN+rVV10": 3.0, "HSE06-D3(BJ)": 2.1, "rev-vdW-DF2": 1.7, "RPBE": -10.1, "ωB97M-V": 1.2}, "spread_in_decades": 1.8}, {"celsius": 350, "log10_per_second": {"r²SCAN+rVV10": 2.7, "HSE06-D3(BJ)": 1.9, "rev-vdW-DF2": 1.6, "RPBE": -8.3, "ωB97M-V": 1.2}, "spread_in_decades": 1.5}]}, {"of": "From the adsorbed complex over the saddle. The molecule can desorb instead, so this doesn't rank gases by how readily they react.", "rates": [{"celsius": 150, "log10_per_second": {"r²SCAN+rVV10": 5.7, "HSE06-D3(BJ)": 5.1, "rev-vdW-DF2": 6.3, "RPBE": null, "ωB97M-V": 4.0}, "spread_in_decades": 2.3}, {"celsius": 250, "log10_per_second": {"r²SCAN+rVV10": 7.0, "HSE06-D3(BJ)": 6.5, "rev-vdW-DF2": 7.5, "RPBE": null, "ωB97M-V": 5.7}, "spread_in_decades": 1.8}, {"celsius": 350, "log10_per_second": {"r²SCAN+rVV10": 7.9, "HSE06-D3(BJ)": 7.5, "rev-vdW-DF2": 8.3, "RPBE": null, "ωB97M-V": 6.8}, "spread_in_decades": 1.5}]}, {"of": "Backwards from the path's end over the saddle. The molecule can desorb instead, so this doesn't rank gases by how readily they react.", "rates": [{"celsius": 150, "log10_per_second": {"r²SCAN+rVV10": 2.1, "HSE06-D3(BJ)": 1.2, "rev-vdW-DF2": 3.4, "RPBE": null, "ωB97M-V": -0.5}, "spread_in_decades": 3.9}, {"celsius": 250, "log10_per_second": {"r²SCAN+rVV10": 4.1, "HSE06-D3(BJ)": 3.4, "rev-vdW-DF2": 5.1, "RPBE": null, "ωB97M-V": 2.0}, "spread_in_decades": 3.1}, {"celsius": 350, "log10_per_second": {"r²SCAN+rVV10": 5.4, "HSE06-D3(BJ)": 4.8, "rev-vdW-DF2": 6.3, "RPBE": null, "ωB97M-V": 3.7}, "spread_in_decades": 2.6}]}]}, "notes": ["Where two minima follow each other on the path, the saddle between them wasn't located. They can differ in conformation or in bonding."], "states": {"about": "All of these are r²SCAN+rVV10's, unless a key names another method. An atom's number is its place in the cell, and a bonded neighbour is any atom within about 1.3 times the sum of the covalent radii, which at a saddle can be a mere contact. Energies count from the surface before the step, with any arriving gas far away. An imaginary wavenumber is from DFT's curvature along a direction that the optimiser's model gave, so its size is a lower limit. A slab's gap and edges are those of the whole thin slab at its k-points, surface states and underside included, so they aren't the material's own. Where a molecule has no bound empty level, its LUMO is a state of its box. The dipole is the whole cell's, and is positive where its positive end is on top.", "in_order": [{"state": "the surface before the step", "is": "a minimum", "bonded_neighbours_Å": {"Ga125": "O102 1.85, O116 1.87, F109 1.93, F131 1.94, F129 1.98", "F130": "Ga128 1.97, Ga127 1.98"}, "bader_charges_e": {"Ga125": 2.11, "F130": -0.74}, "gap_eV": {"r²SCAN+rVV10": 3.34, "HSE06-D3(BJ)": 4.58}, "band_edges_from_the_vacuum_eV": {"r²SCAN+rVV10": {"highest_filled": -8.92, "lowest_empty": -5.59}, "HSE06-D3(BJ)": {"highest_filled": -9.83, "lowest_empty": -5.24}}, "dipole_e_Å": 0.0}, {"state": "the arriving gas", "is": "a molecule of PCl₃", "lengths_Å": {"P137–Cl139": 2.06}, "bonded_neighbours_Å": {"P137": "Cl139 2.06, Cl138 2.06, Cl140 2.06", "Cl139": "P137 2.06"}, "bader_charges_e": {"P137": 1.64, "Cl139": -0.55}, "homo_lumo_gap_eV": {"r²SCAN+rVV10": 5.21, "HSE06-D3(BJ)": 6.04}}, {"state": "the adsorbed complex", "is": "a minimum off the path, the lowest that was found with the gas whole, which may lie at another site", "energy_eV": -0.86, "lengths_Å": {"P137–Cl139": 2.03, "Cl138–Ga125": 2.46, "P137–F134": 2.79}, "bonded_neighbours_Å": {"Ga125": "O116 1.89, O102 1.90, F109 1.95, F131 1.98, F129 2.13, Cl138 2.46", "F134": "Ga118 1.76", "P137": "Cl140 2.02, Cl139 2.03, Cl138 2.20", "Cl138": "P137 2.20, Ga125 2.46", "Cl139": "P137 2.03"}, "bader_charges_e": {"Ga125": 2.07, "F134": -0.74, "P137": 1.65, "Cl138": -0.43, "Cl139": -0.53, "sum over the atoms from the gas": 0.16}, "gap_eV": {"r²SCAN+rVV10": 2.91, "HSE06-D3(BJ)": 3.78}, "dipole_e_Å": 0.37, "other_bonds_since_the_reactants": "Ga125–Cl138 formed"}, {"state": "the path's start", "is": "a minimum", "energy_eV": -0.63, "lengths_Å": {"Cl139–Ga125": 3.36, "P137–F130": 3.34, "P137–Cl139": 2.06}, "other_bonds_since_the_reactants": "Ga118–Cl140 formed"}, {"state": "intermediate 1", "is": "a minimum", "energy_eV": -0.64, "lengths_Å": {"Cl139–Ga125": 2.74, "P137–F130": 3.49, "P137–Cl139": 2.11}, "other_bonds_since_the_reactants": "Ga118–Cl140 formed"}, {"state": "the saddle", "is": "a saddle", "energy_eV": -0.29, "lengths_Å": {"Cl139–Ga125": 2.24, "P137–F130": 2.26, "P137–Cl139": 2.55}, "angles_deg": {"P137–Cl139–Ga125": 101, "Cl139–P137–F130": 151}, "imaginary_wavenumber_per_cm": 53, "bonded_neighbours_Å": {"Ga125": "F109 1.87, F129 2.00, O102 1.90, O116 1.91, Cl139 2.24", "F130": "Ga128 1.80", "P137": "Cl138 2.00, Cl140 2.08, Cl139 2.55", "Cl139": "Ga125 2.24, P137 2.55"}, "bader_charges_e": {"Ga125": 2.0, "F130": -0.7, "P137": 1.65, "Cl139": -0.45}, "gap_eV": {"r²SCAN+rVV10": 2.75, "HSE06-D3(BJ)": 3.66}, "dipole_e_Å": 0.14, "other_bonds_since_the_reactants": "Ga125–F131 and Ga127–F130 parted"}, {"state": "the path's end", "is": "a minimum", "energy_eV": -1.16, "lengths_Å": {"Cl139–Ga125": 2.32, "P137–F130": 1.65, "P137–Cl139": 3.87}, "bonded_neighbours_Å": {"Ga125": "O102 1.86, O116 1.89, F109 1.90, F129 2.02, Cl139 2.32", "F130": "P137 1.65, Ga128 2.19", "P137": "F130 1.65, Cl138 2.02, Cl140 2.05", "Cl139": "Ga125 2.32, Ga127 2.38"}, "bader_charges_e": {"Ga125": 2.01, "F130": -0.81, "P137": 1.94, "Cl139": -0.54}, "gap_eV": {"r²SCAN+rVV10": 3.03, "HSE06-D3(BJ)": 3.95}, "dipole_e_Å": 0.4, "other_bonds_since_the_reactants": "Ga127–Cl139 and Ga128–F131 formed, and Ga125–F131 and Ga127–F130 parted"}, {"state": "the surface after the step", "is": "a minimum", "lengths_Å": {"Cl139–Ga125": 2.33}, "bonded_neighbours_Å": {"Ga125": "O102 1.86, O116 1.88, F109 1.90, F129 2.02, Cl139 2.33", "Cl139": "Ga125 2.33, Ga127 2.35"}, "bader_charges_e": {"Ga125": 2.01, "Cl139": -0.52}, "gap_eV": {"r²SCAN+rVV10": 3.32, "HSE06-D3(BJ)": 4.52}, "band_edges_from_the_vacuum_eV": {"r²SCAN+rVV10": {"highest_filled": -8.83, "lowest_empty": -5.51}, "HSE06-D3(BJ)": {"highest_filled": -9.68, "lowest_empty": -5.16}}, "dipole_e_Å": 0.03, "other_bonds_since_the_reactants": "Ga127–Cl139 and Ga128–F131 formed, and Ga125–F131 parted"}, {"state": "the leaving gas", "is": "a molecule of PCl₂F", "lengths_Å": {"P137–F130": 1.58}, "bonded_neighbours_Å": {"F130": "P137 1.58", "P137": "F130 1.58, Cl138 2.05, Cl140 2.05"}, "bader_charges_e": {"F130": -0.81, "P137": 1.94}, "homo_lumo_gap_eV": {"r²SCAN+rVV10": 5.47, "HSE06-D3(BJ)": 6.34}}]}, "structures": {"about": "Positions in Å of the reacting groups and the atoms that hold them, with the vacuum along +z. The minima and saddles are r²SCAN+rVV10's. The slab is periodic in its plane, so two bonded atoms may be printed a cell apart.", "the path's start": "O102 4.31 0.00 13.64; F109 5.71 2.10 14.79; O116 2.87 2.12 14.91; Ga118 3.16 3.98 14.94; Ga125 4.27 0.92 15.25; Ga127 1.52 -0.92 15.21; Ga128 -1.55 0.90 15.22; F129 5.78 -0.01 16.10; F130 -0.03 -0.02 16.08; F131 2.87 -0.03 16.26; P137 1.57 2.34 17.82; Cl138 0.78 2.82 19.63; Cl139 3.57 2.20 18.29; Cl140 1.49 4.26 16.94", "the saddle": "O102 4.36 0.04 13.71; F109 5.76 2.21 14.79; O116 2.85 2.05 14.84; Ga118 3.11 3.93 14.89; Ga125 4.40 1.04 15.32; Ga127 1.55 -1.21 15.16; Ga128 -1.71 1.06 15.35; F129 5.91 -0.05 16.04; F130 -0.86 1.17 16.93; F131 1.24 -0.74 16.82; P137 1.31 1.73 17.24; Cl138 0.99 1.49 19.20; Cl139 3.77 1.08 17.47; Cl140 1.31 3.81 17.14", "the path's end": "O102 4.35 0.01 13.64; F109 5.71 2.16 14.82; O116 2.88 2.08 14.83; Ga118 3.13 3.94 14.89; Ga125 4.32 0.94 15.25; Ga127 1.49 -0.95 15.23; Ga128 -1.55 0.94 15.28; F129 5.91 0.02 16.09; F130 -1.21 1.93 17.20; F131 -0.03 -0.08 16.07; P137 0.11 2.31 18.12; Cl138 -0.91 3.08 19.68; Cl139 2.94 -0.01 16.86; Cl140 0.71 4.03 17.18", "the deeper bound state": "O102 4.31 0.02 13.66; F109 5.68 2.12 14.79; O116 2.83 2.14 14.86; Ga119 -2.65 3.94 14.92; Ga125 4.18 0.94 15.26; Ga126 7.41 -0.94 15.26; Ga127 1.51 -0.91 15.22; Ga128 -1.51 0.91 15.22; F129 -3.78 5.92 19.24; F130 0.00 -0.01 16.08; F131 2.76 0.03 16.28; P137 -3.18 5.97 17.78; Cl138 -4.38 4.40 17.01; Cl139 5.80 0.01 16.70; Cl140 -4.25 7.65 17.14"}, "notes_on_the_results": {"doubts": ["This path leaves the surface 0.15 eV above its lowest form, so its reaction energy, and any rise to its products, overstate what the exchange has to cost."]}, "run_times": ["search for a molecule's low forms with the learned potential OrbMol-v2, 2 runs (4 atoms): 9 to 13 s each on 8 vCPUs (AMD EPYC, Intel Xeon).", "search for the step's paths with the learned potential PET-MAD and D3(BJ) (140 atoms): 2,659 s on 16 vCPUs (Intel Xeon).", "r²SCAN+rVV10 relaxation, with the learned potential PET-MAD choosing the steps, 12 runs (136 to 140 atoms): 41 to 213 s each on 16 vCPUs (AMD EPYC, Intel Xeon).", "r²SCAN+rVV10 single point, with a search for lower electronic states, 16 runs (136 to 140 atoms): 69 to 250 s each on 16 vCPUs (AMD EPYC, Intel Xeon, Intel Xeon 6975P-C).", "r²SCAN+rVV10 relaxation of a molecule in the DFT code, with the learned potential PET-MAD choosing the steps, 3 runs (4 atoms): 18 to 23 s each on 8 vCPUs (AMD EPYC, Intel Xeon).", "r²SCAN+rVV10 single point of a molecule in the DFT code, with a search for lower electronic states, 5 runs (4 atoms): 28 to 61 s each on 8 vCPUs (AMD EPYC, AMD EPYC 9755, Intel Xeon).", "r²SCAN+rVV10 search for saddles and their ends in the DFT code, with the learned potential PET-MAD choosing the steps (140 atoms): 809 s on 16 vCPUs (AMD EPYC).", "rev-vdW-DF2 single point of a molecule in the DFT code, with a search for lower electronic states, 4 runs (4 atoms): 27 to 46 s each on 8 vCPUs (Intel Xeon).", "RPBE single point of a molecule in the DFT code, with a search for lower electronic states, 4 runs (4 atoms): 15 to 30 s each on 8 vCPUs (Intel Xeon).", "HSE06-D3(BJ) single point of a molecule in the DFT code, with a search for lower electronic states, 4 runs (4 atoms): 26 to 46 s each on 8 vCPUs (AMD EPYC 9755, Intel Xeon).", "ωB97M-V single point of a molecule in the DFT code, with a search for lower electronic states, 4 runs (4 atoms): 54 to 146 s each on 8 vCPUs (AMD EPYC, AMD EPYC 9755, Intel Xeon).", "rev-vdW-DF2 single point, with a search for lower electronic states, 5 runs (136 to 140 atoms): 44 to 89 s each on 16 vCPUs (AMD EPYC).", "RPBE single point, with a search for lower electronic states, 5 runs (136 to 140 atoms): 32 to 61 s each on 16 vCPUs (AMD EPYC, Intel Xeon).", "HSE06-D3(BJ) single point, with a search for lower electronic states, 2 runs (136 atoms): 14 to 18 s each on one H200.", "ωB97M-V single point, with a search for lower electronic states, 4 runs (136 to 140 atoms): 34 to 45 s each on one H100.", "rev-vdW-DF2 single points on 4 structures in the DFT code, with a search for lower electronic states (140 atoms): 665 s on 16 vCPUs (Intel Xeon).", "RPBE single points on 4 structures in the DFT code, with a search for lower electronic states (140 atoms): 143 s on 16 vCPUs (AMD EPYC).", "HSE06-D3(BJ) single points on 4 structures in the DFT code, with a search for lower electronic states (140 atoms): 60 s on one H100.", "ωB97M-V single points on 4 structures in the DFT code, with a search for lower electronic states (140 atoms): 155 s on one H100.", "r²SCAN+rVV10 force constants by finite differences in the DFT code, 5 runs (136 to 140 atoms): 540 to 1,257 s each on 16 vCPUs (AMD EPYC, Intel Xeon, Intel Xeon 6975P-C).", "r²SCAN+rVV10 force constants by finite differences in the DFT code, 2 runs (4 atoms): 132 to 139 s each on 8 vCPUs (AMD EPYC 9755, Intel Xeon).", "search for bound states with the learned potential PET-MAD and D3(BJ) (140 atoms): 280 s on 16 vCPUs (Intel Xeon).", "HSE06-D3(BJ) single point, with a search for lower electronic states, 3 runs (136 to 140 atoms): 16 to 19 s each on one H100.", "ωB97M-V single point, with a search for lower electronic states (136 atoms): 46 s on one H200.", "search for low forms with the learned potential PET-MAD and D3(BJ) (136 atoms): 863 s on 16 vCPUs (Intel Xeon).", "r²SCAN+rVV10 relaxation of a molecule in the DFT code, with the learned potential OrbMol-v2 choosing the steps, 2 runs (4 atoms): 22 to 41 s each on 16 vCPUs (AMD EPYC, Intel Xeon)."]}